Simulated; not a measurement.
{"property": "capture of carriers at a defect's level", "host": "monoclinic HfO₂", "formula": "HfO2", "space_group": "P2_1/c", "defect": "an interstitial N", "symbol": "N_i", "level": "(+3/+2)", "series": ["Capture at the levels of N_i in monoclinic HfO₂", "Capture at the (+3/+2) level of N_i in monoclinic HfO₂, alone and with a neighbouring defect", "Capture at the (+3/+2) level of interstitials in monoclinic HfO₂", "Capture at the (+3/+2) level of interstitial N, in several hosts"], "method": "Every value is calculated by DFT, and not measured, in our plane-wave PAW DFT code. Each is under its method's name: the screened hybrid HSE06; DD-r²SCAN, which is r²SCAN with a share of 1/ε∞ = 0.22 of unscreened exact exchange; the middle-range hybrid HISS; or plain r²SCAN, whose gap is too narrow. The cell has 144 sites, on r²SCAN's lattice, with one mean-value k-point and smooth cutoffs centred on 510 eV (HSE06 and HISS) and 540 eV (DD-r²SCAN and r²SCAN). Each charge's start came from a search of many sites, shapes and spins in r²SCAN and HSE06, on an earlier build. HSE06 relaxed those starts. To find two states that a downhill path joins, one charge's structure is then given the other charge and relaxed. Each method relaxed both states at those spins, and followed each along the line through the minima, with closed shells kept unpolarised. Lower electronic states were searched for at both minima's structures, and not at the other points. The points take a looser SCF tolerance than the default, which moved a test's energy by under 0.2 meV. Where the carrier leaves its orbital on the defect, the difference of the two curves is extended as a straight line. Levels have Kumagai and Oba's correction (Phys. Rev. B 89, 195205), and count from that method's own band edges. The ions beyond the cell are added, as a second vibration that a point charge displaces, to the relaxation energies, Huang–Rhys factors, light, barriers and cross-sections. Cross-sections follow Alkauskas, Yan and Van de Walle (Phys. Rev. B 90, 075202), on each method's anharmonic curves. All take HSE06's electron–phonon coupling with the bands within 26 meV of the edge, uncorrected for the cell's charge, and a point charge's Sommerfeld factor at HSE06's harmonic mean mass. That analysis is by our own code. There is no spin–orbit coupling, dispersion term, vibrational entropy or narrowing of the gap by vibrations.", "lab_check": {"result": "This kind missed most of the marks that were set before it was compared with measurements. Only its levels passed. The figures are HSE06's, mostly for Si, Ge and GaN, and no gate oxide or silicon nitride was checked.", "levels": "Passed in HSE06 and DD-r²SCAN, and missed in the other two. 55 of 57 were found, and missed by 0.13 eV on average (10% of the gap), and by up to 0.67. DD-r²SCAN's missed by 0.13, HISS's by 0.18 and r²SCAN's by 0.28. Differences within a host missed by 0.14 eV, which is 90% of their mean size, though those over 0.2 eV had the right sign in 93% of pairs. The only three in oxides (Ga₂O₃ and ZnO) were all about 0.4 eV too shallow (34 to 71% of their depth). HSE06's gaps of GaN and AlN are 8% too narrow, and the other hybrids' 5 to 16% too wide. Oxides' gaps may be further off.", "relaxation_energies": "Missed. 20 were too large by 0.17 eV on average (53% of the measured mean), as an offset and not a factor, and the other hybrids' were larger still. In GaN about 0.07 eV of that comes from how the measured ones are defined. Changes within a host were good to 28%, and those over 0.1 eV had the right sign in 96% of pairs. Ten phonon energies were 37% too low, largely as they leave out the ions beyond the cell.", "light": "Missed. All 16 energies were too low, by 0.45 eV on average (17%; DD-r²SCAN's missed by 12% and HISS's by 11%) and by up to 1.3 in ZnO, though changes over 0.2 eV within a host all had the right sign. Ten widths in GaN were within 11% on average, but their order was unreliable.", "cross_sections": "Missed badly. 30 of 44 got a value. The 16 that release under three times their relaxation energy were off by a median factor of 10, and by up to 10⁵. The other 14 were off by a median factor of about 6,000, and by up to 10¹⁰ or more, nearly all too low, as were all 7 at attractive centres.", "barriers": "Missed. The cross-sections' own had a value for only 11, which missed by 0.02 eV on average, or as much as their size. Of the 16 classical barriers on the curves, 8 were under 0.1 eV, and the rest were 0.12 to 2.3 eV. So a high barrier or a small cross-section here doesn't show that the real capture is slow."}, "known_error": "A random sample, of 69 levels of 25 defects, was repeated in HSE06 in a cell about twice as large, at one k-point. In gaps over 2 eV the levels moved by 0.3% of the gap on average, the relaxation energies by 1.5% of their mean and the barriers by 5% of theirs. In narrower gaps those were 1.3%, 7% and 27%, the last mostly in a few cases. Cross-sections typically moved under twofold, but at worst by over 10⁵ (in Ge). By the later, fuller set of those repeats, about one in nine distances between the minima, and one in seven Huang–Rhys factors, moved by 10% or more. Searching 26 crossings in all coordinates changed their barriers by about 20% of their mean, and lowered 5 by over 0.1 eV. In a small cell, VASP's HSE06 repeated 172 sums of the two relaxation energies to 0.3% of their mean in the wider gaps, and to 0.5% in the narrower. In one more it ended in another electronic state, and was 55% higher. A barrier that rests on an extended curve is rough. Searching 61 defects again, with three times the random moves, found a lower state at 7 of their 183 stable charges (4%).", "definitions": "Q is the mass-weighted distance along the straight line from the higher charge's minimum (x = 0) to the lower's (x = 1). A charge's relaxation energy is its energy at the other's structure above its own minimum. Its phonon energy is from the cell's curvature along Q about that minimum, and its Huang–Rhys factor counts the phonons in its relaxation. A barrier on the curves is the least classical energy at which the two states meet, with the carrier at its band's edge. Tunnelling or a crossing off the line can make a real activation energy far lower, and a repulsive centre's field adds to it. Marcus's is (released − λ)²/4λ, for the mean relaxation energy λ, where the two are within twofold. A capture is inverted if it releases more than the final charge's relaxation energy. Light's energies are vertical ones, between the level and that band's edge. They're given where they lie in the gap and both charges keep the carrier on the defect, and don't show that it glows. A width is at half height, for a Gaussian. It takes one vibration along the line for all those in the cell, and so is narrower than they would give wherever soft and stiff ones both take part. A cross-section is for direct capture by many phonons alone, into one final structure, and is the coefficient over √(3kT/m), with the density-of-states mass. It leaves out capture through excited or hydrogen-like states, other vibrations, Auger capture and light, so a real one can be far larger. The carrier is taken to be in its band, though many oxides trap holes by themselves. A host's atom between the sites, with an empty site beside it, has sometimes just swung aside by about 1 Å, with its bonds whole. A small v is a vacancy.", "notes_with_values_in_HSE06_unless_they_name_another_method": ["In this host HSE06 traps a hole with no defect, about 0.11 eV from its band's edge. So a defect binds one only by as much as its level is deeper than that.", "Some of these results are doubtful; see the notes after them."], "band_gap_eV": {"HSE06": 5.72, "DD-r²SCAN": 6.58, "HISS": 6.58, "r²SCAN": 4.59}, "level_above_valence_band_eV": {"HSE06": 0.94, "DD-r²SCAN": 1.19, "HISS": 1.29, "r²SCAN": 0.23}, "distance_between_the_minima_u½Å": {"HSE06": 2.69, "DD-r²SCAN": 2.67, "HISS": 2.73, "r²SCAN": 2.46}, "longest_move_of_an_atom_Å": {"HSE06": 0.15, "DD-r²SCAN": 0.15, "HISS": 0.15, "r²SCAN": 0.15}, "part_of_each_relaxation_energy_from_ions_beyond_the_cell_eV": 0.28, "states": [{"charge": 3, "net_spin_μB": 0, "structure_in_HSE06": "One N lies between the sites, with 2 O at 1.24 to 1.26 Å and 2 Hf at 2.48 to 2.67 Å.", "relaxation_energy_eV": {"HSE06": 1.27, "DD-r²SCAN": 1.33, "HISS": 1.45, "r²SCAN": 0.97}, "phonon_energy_meV": {"HSE06": 36, "DD-r²SCAN": 37, "HISS": 38, "r²SCAN": 34}, "Huang_Rhys_factor": {"HSE06": 31.0, "DD-r²SCAN": 31.0, "HISS": 34.0, "r²SCAN": 23.0}}, {"charge": 2, "net_spin_μB": 1, "structure_in_HSE06": "One N lies between the sites, with 2 O at 1.34 to 1.35 Å and 4 Hf at 2.40 to 2.93 Å.", "relaxation_energy_eV": {"HSE06": 1.4, "DD-r²SCAN": 1.47, "HISS": 1.54, "r²SCAN": 1.21}, "phonon_energy_meV": {"HSE06": 35, "DD-r²SCAN": 36, "HISS": 37, "r²SCAN": 35}, "Huang_Rhys_factor": {"HSE06": 35.0, "DD-r²SCAN": 36.0, "HISS": 37.0, "r²SCAN": 30.0}}], "electron_capture": {"reaction": "N_i(+3) + e⁻ → N_i(+2)", "centre": "attractive", "energy_released_eV": {"HSE06": 4.78, "DD-r²SCAN": 5.39, "HISS": 5.29, "r²SCAN": 4.36}, "barrier_rests_on_an_extended_curve_in": "HSE06", "barrier_on_the_curves_eV": {"DD-r²SCAN": "over 2.5", "HISS": "over 2.5"}, "Marcus's_barrier_eV": {"HSE06": 2.22, "DD-r²SCAN": "over 2.5", "HISS": 2.4, "r²SCAN": 2.45}, "emitted_light_eV": {"HSE06": 3.38, "DD-r²SCAN": 3.92, "HISS": 3.75, "r²SCAN": 3.14}, "its_width_at_0_K_eV": {"HSE06": 0.6, "DD-r²SCAN": 0.62, "HISS": 0.63, "r²SCAN": 0.57}, "doubts_on_the_cross_section": "In HSE06 the capture releases over three times its relaxation energy, where one vibration gives far too little, and other routes usually take over. An attractive centre often captures much faster through its hydrogen-like states.", "direct_multiphonon_cross_section_at_300_K_cm²": {"HSE06": "under 1e-24", "DD-r²SCAN": "under 1e-24", "HISS": "under 1e-24", "r²SCAN": "under 1e-24"}, "in_HSE06": {"coupling_eV_per_u½Å": 0.017, "coupling_taken_at": "N_i(+2)", "Sommerfeld_factor_at_300_K": 31.0}}, "hole_capture": {"reaction": "N_i(+2) + h⁺ → N_i(+3)", "centre": "repulsive", "energy_released_eV": {"HSE06": 0.94, "DD-r²SCAN": 1.19, "HISS": 1.29, "r²SCAN": 0.23}, "barrier_on_the_curves_eV": {"HSE06": 0.03, "DD-r²SCAN": 0.0, "HISS": 0.01}, "Marcus's_barrier_eV": {"HSE06": 0.03, "DD-r²SCAN": 0.01, "HISS": 0.01, "r²SCAN": 0.17}, "absorbed_light_that_frees_the_carrier_eV": {"HSE06": 2.34, "DD-r²SCAN": 2.66, "HISS": 2.83, "r²SCAN": 1.44}, "doubts_on_the_cross_section": "A point charge overstates the repulsion of so heavy or weakly screened a carrier.", "direct_multiphonon_cross_section_at_300_K_cm²": {"HSE06": 7.1e-21, "DD-r²SCAN": 1.5e-20, "HISS": 1.4e-20, "r²SCAN": 2.4e-23}, "its_range_among_the_hybrids_in_decades": 0.3, "in_HSE06": {"coupling_eV_per_u½Å": 0.01, "coupling_taken_at": "N_i(+3)", "Sommerfeld_factor_at_300_K": 6.9e-06, "coefficient_at_300_K_cm³_per_s": 4.7e-14, "cross_section_cm²": {"150 K": 1.9e-22, "450 K": 3.8e-20}, "its_activation_energy_near_300_K_eV": 0.12}}, "agreement_between_methods": {"the_level_lies": {"in the gap's lower half": "HSE06, DD-r²SCAN, HISS and r²SCAN"}, "the_lower_barrier_on_the_curves_is": {"the hole's": "HSE06, DD-r²SCAN, HISS and r²SCAN"}, "the_electron's_capture_is": {"inverted": "HSE06, DD-r²SCAN, HISS and r²SCAN"}, "the_hole's_capture_is": {"not inverted": "HSE06, DD-r²SCAN, HISS and r²SCAN"}, "range_of_λ_among_the_hybrids_as_percent_of_its_mean": 11}, "atoms_in_HSE06": {"orbital_that_takes_the_carrier": "By Löwdin's projections at x = 0.5 and one k-point, which can make like atoms differ, it has 51% on N1 (mostly p), 17% on O1 (mostly p) and 14% on O2 (mostly p), and 1% on the half of the atoms that is furthest from the defect.", "bonds_and_near_distances_that_change_most_Å_from_+3_to_+2": ["Hf4–O1 2.642 → 2.437", "O2–Hf3 2.404 → 2.263", "O1–N1 1.240 → 1.342", "Hf2–O1 2.313 → 2.213", "O2–N1 1.256 → 1.353", "Hf2–N1 2.673 → 2.587"], "columns": "atom | place at x = 0, in Å from the defect's middle | move to x = 1, in Å | moments at x = 0 and 1, in μB | Bader charges likewise", "nearest_atoms": ["N1 | 0.00 0.00 0.00 | -0.02 0.00 0.00 | 0.00 0.58 | 0.58 0.22", "O1 | 0.30 -0.88 -0.82 | -0.01 0.01 -0.15 | 0.00 0.15 | -0.71 -0.87", "O2 | 0.64 1.06 -0.21 | -0.02 0.11 -0.04 | 0.00 0.13 | -0.75 -0.89", "O3 | -2.02 1.13 0.66 | -0.03 0.01 0.01 | 0.00 0.02 | -1.39 -1.39", "Hf1 | -1.30 -0.40 2.07 | 0.03 0.01 -0.05 | 0.00 0.00 | 2.78 2.78", "O4 | -0.20 -2.03 1.44 | -0.01 -0.03 -0.01 | 0.00 0.01 | -1.35 -1.35", "O5 | 0.41 0.72 2.36 | -0.01 0.03 0.02 | 0.00 0.01 | -1.35 -1.34", "Hf2 | 2.42 0.01 -1.14 | -0.10 0.00 0.05 | 0.00 0.01 | 2.71 2.74", "O6 | -1.48 1.15 -1.95 | -0.04 0.01 -0.01 | 0.00 0.00 | -1.41 -1.41", "Hf3 | -1.06 2.73 -0.57 | 0.04 -0.03 0.00 | 0.00 0.02 | 2.74 2.75", "Hf4 | -0.48 -0.33 -3.29 | 0.01 -0.01 0.06 | 0.00 0.01 | 2.76 2.77"]}, "curves_in_HSE06": {"columns": "x | Q in u½Å | the cell's energy in eV above its own minimum, of N_i(+3) | of N_i(+2). Brackets mark a point that the curve leaves out, as one charge's electrons are changing their state there or before it, and a dash one that wasn't obtained.", "points": ["-1.43 | -3.84 | 2.611 | (6.780)", "-1.07 | -2.87 | 1.411 | 4.921", "-0.71 | -1.92 | 0.612 | 3.358", "-0.36 | -0.97 | 0.151 | 2.095", "0.00 | 0.00 | 0.000 | 1.118", "0.25 | 0.67 | 0.068 | 0.623", "0.50 | 1.34 | 0.264 | 0.275", "0.75 | 2.01 | 0.576 | 0.068", "1.00 | 2.69 | 0.988 | 0.000", "1.36 | 3.65 | 1.713 | 0.137", "1.75 | 4.70 | (2.592) | 0.596", "2.15 | 5.78 | (3.516) | 1.397", "2.58 | 6.93 | – | 2.596"]}, "host_crystal": {"primitive_cell_Å": ["5.1136 0.0000 -0.0068", "0.0000 5.1816 0.0000", "-0.8647 0.0000 5.2237"], "supercell_matrix": [[-1, 2, -1], [1, 2, 1], [2, -1, -1]], "nearest_image_Å": 12.4, "means_over_directions_in_r²SCAN": {"optical_permittivity": 4.55, "static_permittivity": 17.6, "mean_longitudinal_optical_phonon_meV": 83}, "masses_of_one_band_and_valley_in_HSE06": {"electron": {"density_of_states": 1.6, "harmonic_mean": 1.3}, "hole": {"density_of_states": 3.1, "harmonic_mean": 2.7}}}, "notes_on_the_results": {"notes_with_values_in_HSE06_unless_they_name_another_method": ["At the other charge's structure N_i(+3) has a lower electronic state than the one whose values are given: by 0.08 eV in r²SCAN (net spin 0 μB)."]}, "run_times": ["HSE06 relaxation and search for lower electronic states in our DFT code, 3 runs (145 atoms): 37 to 47 s each on one H200.", "HSE06 in our DFT code: both charges' relaxations, the points of both curves, and the searches for lower electronic states (145 atoms): 233 s on one H200.", "HSE06 relaxation of the perfect supercell, and band edges in the primitive cell, in our DFT code (144 atoms): 19 s on one H200.", "HSE06 electron–phonon couplings with the band edges in our DFT code (145 atoms): 156 s on one H200.", "DD-r²SCAN in our DFT code: both charges' relaxations, the points of both curves, and the searches for lower electronic states (145 atoms): 312 s on one H200.", "DD-r²SCAN relaxation of the perfect supercell, and band edges in the primitive cell, in our DFT code (144 atoms): 17 s on one H200.", "HISS in our DFT code: both charges' relaxations, the points of both curves, and the searches for lower electronic states (145 atoms): 380 s on one H200.", "HISS relaxation of the perfect supercell, and band edges in the primitive cell, in our DFT code (144 atoms): 49 s on one H200.", "r²SCAN in our DFT code: both charges' relaxations, the points of both curves, and the searches for lower electronic states (145 atoms): 1,452 s on 32 vCPUs (Intel Xeon).", "r²SCAN relaxation of the perfect supercell, and band edges in the primitive cell, in our DFT code (144 atoms): 20 s on 32 vCPUs (AMD EPYC)."]}